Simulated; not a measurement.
{"material": "amorphous Zr₅₀Hf₃₀La₂₀ oxide", "nominal_atomic_percent": {"Hf": 10.34, "La": 6.9, "O": 65.52, "Zr": 17.24}, "how_its_cells_were_made": "The learned potential PET-MAD-S 1.6 cooled 6 melts of about 98 atoms (starting temperature 4200 to 4500 K) at 94 to 280 K/ps, with its pressure corrected to DFT's, to 45% of their starting temperature, and then to 300 K in a few ps. VASP, in r²SCAN+rVV10 without spin, then relaxed each glass's atoms and volume at 0 K. Springs kept the hot anions from pairing. So fast a quench leaves more disorder than a real glass has, and the composition may really crystallise or unmix.", "cell": "Number 4 of 5. One cell's values scatter about the glass's.", "atoms_in_the_cell": {"Hf": 10, "La": 8, "O": 66, "Zr": 17}, "structure": {"method": "A learned potential's quench, last relaxed in r²SCAN+rVV10 by our DFT code.", "cubic_cell_side_angstrom": 11.126, "positions_angstrom": {"Hf": [[10.97, 1.53, 0.86], [9.84, 1.89, 6.09], [9.19, 6.32, 6.99], [6.94, 3.76, 7.37], [0.26, 9.74, 10.24], [4.33, 5.58, 8.47], [5.87, 0.94, 1.11], [1.33, 4.16, 7.74], [3.23, 1.56, 3.73], [5.74, 3.62, 10.51]], "La": [[1.51, 7.64, 7.23], [9.32, 7.34, 3.03], [5.38, 5.53, 2.26], [8.72, 9.71, 7.12], [8.85, 0.11, 3.18], [4.81, 9.53, 9.45], [5.57, 9.17, 2.88], [2.01, 7.61, 1.69]], "O": [[2.56, 2.48, 7.4], [10.51, 9.24, 3.5], [2.24, 0.47, 5.11], [9.41, 2.25, 1.93], [8.62, 7.06, 0.47], [3.33, 9.06, 7.61], [1.12, 5.91, 0.15], [6.58, 0.66, 2.91], [1.77, 9.02, 5.31], [4.69, 2.55, 4.73], [7.02, 4.99, 5.77], [6.84, 10.46, 8.51], [8.97, 0.95, 7.65], [1.23, 0.84, 2.48], [4.33, 6.41, 6.75], [10.81, 5.27, 8.29], [0.0, 2.52, 7.57], [4.58, 11.07, 4.19], [10.22, 10.8, 0.96], [7.52, 7.52, 6.74], [7.98, 9.26, 2.27], [1.02, 6.05, 3.16], [7.75, 3.02, 9.31], [4.68, 0.29, 6.73], [4.0, 3.55, 9.46], [2.38, 5.47, 8.94], [5.02, 7.09, 9.57], [0.61, 10.59, 8.39], [8.96, 3.97, 7.11], [6.79, 7.17, 3.65], [2.47, 9.76, 2.67], [9.33, 9.97, 9.64], [10.67, 8.3, 0.54], [4.61, 5.6, 4.36], [2.36, 3.41, 4.0], [10.29, 7.88, 6.79], [1.26, 0.6, 10.79], [4.28, 7.49, 1.88], [7.52, 0.09, 0.23], [6.85, 5.16, 0.3], [1.05, 3.36, 1.32], [6.42, 1.89, 7.21], [4.8, 3.88, 7.11], [9.39, 5.99, 5.01], [4.1, 4.41, 0.62], [3.3, 0.55, 9.12], [7.33, 4.34, 2.93], [10.45, 0.32, 5.09], [4.9, 8.59, 5.1], [9.91, 1.74, 10.2], [0.36, 7.94, 9.28], [6.68, 2.77, 0.96], [9.74, 4.86, 2.59], [9.69, 4.57, 10.79], [10.5, 3.35, 4.71], [6.29, 4.98, 8.92], [2.17, 9.32, 11.05], [6.81, 8.64, 10.66], [8.05, 2.24, 5.06], [3.89, 1.46, 1.78], [4.68, 10.41, 0.67], [8.73, 6.64, 9.02], [7.47, 10.58, 5.23], [1.09, 3.16, 9.69], [5.7, 1.58, 9.96], [1.93, 5.15, 6.18]], "Zr": [[0.58, 4.2, 3.18], [2.22, 4.29, 10.94], [8.46, 3.93, 1.27], [3.57, 9.97, 5.81], [2.7, 10.94, 1.06], [10.44, 6.6, 10.42], [0.91, 10.36, 4.06], [6.15, 0.93, 5.24], [1.42, 1.19, 8.75], [8.57, 9.3, 0.32], [8.56, 4.23, 4.46], [4.44, 1.84, 8.07], [7.07, 6.73, 10.15], [7.8, 0.8, 9.4], [3.68, 4.32, 5.42], [5.97, 6.92, 5.49], [9.78, 3.42, 9.11]]}}, "density": {"method": "The volume that VASP's r²SCAN+rVV10 gave after the learned potential's quench.", "known_error": "It was 4% from the measured density (root mean square) in 45 oxide glasses and dense films.", "g_per_cm3": 6.64}, "thermal_conductivity": {"method": "Calculated by the harmonic theory of Allen and Feldman, in r²SCAN+rVV10 without spin, by our plane-wave PAW DFT code. That relaxed the cell's atoms again at its volume, to 0.003 eV/Å, and found its force constants by perturbation theory, at 500 eV and Γ. They were interpolated to 4×4×4 wavevectors, with the long-ranged forces of the Born charges. A mode's diffusivity sums its couplings to the others by the heat flux, and we gave that sum's delta function a Gaussian's standard deviation of 1 meV, which is four spacings of the lower half of the modes. The modes have Bose–Einstein statistics, and the structure is frozen at every temperature. Anharmonicity, the long free paths of sound waves, any electrons' heat and a film's interfaces are left out.", "known_error": "It usually reads low, and it failed its check on films. For about 55 bulk oxide glasses at room temperature, it gave a median 0.8 of the measured value, and 0.65 to 1.1 for eight in ten. About a quarter of those were measured as diffusivities, which we multiplied by our own heat capacities. For 19 oxide and nitride films the median was 0.8 too, but that range was 0.5 to 1.6, and it predicted the changes between one laboratory's films no better than assuming none. In–Zn and In–Ga–Zn oxides read 0.45 to 0.75, and no oxide of Hf or Zr could be checked. Other temperatures are nearly unchecked, and the cold values can be much lower still, as Si₃N₄'s was at 100 K.", "at_300_k_w_per_m_k": 0.819, "along_x_y_and_z_at_300_k_w_per_m_k": [0.883, 0.822, 0.75], "by_temperature_w_per_m_k": {"100 K": 0.417, "150 K": 0.574, "200 K": 0.686, "250 K": 0.764, "300 K": 0.819, "400 K": 0.885, "500 K": 0.922, "600 K": 0.944}}, "dielectric_response": {"method": "Perturbation theory in r²SCAN+rVV10 by our DFT code, on a shifted 2×2×2 mesh, with the ions' part from the harmonic modes at Γ. One soft mode can dominate that part in a cell.", "known_error": "These weren't themselves checked against measurements. In 356 oxide cells both constants were a median 2% above those of a method in VASP, whose static constant erred by about 25% against measured oxides. That one was 1.6 to 1.8 times too high for five of nine films with much La or Zr, and only 0.4 to 0.6 of the four highest measured constants, those of Nb₂O₅, SrTa₂O₆, LaLuO₃ and a bismuth borate.", "electronic_dielectric_constant": 4.37, "static_dielectric_constant": 24.2, "mean_born_charges_e": {"Hf": 4.84, "La": 4.35, "O": -2.53, "Zr": 4.94}}, "notes_on_the_results": {"remarks": ["1 of the 6 melts showed Bragg peaks at first, and ended amorphous only when cooled again, faster.", "One melt gave no relaxation. The relaxation stalled."]}, "run_times": ["r²SCAN+rVV10 relaxation, perturbation theory with a field and Allen–Feldman sums in our DFT code (101 atoms): 675 s on 16 vCPUs (AMD EPYC)."]}